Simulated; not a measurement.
{"formula": "Na4Pu3SbS8", "space_group": "R-3m", "property": "electric field gradients and quadrupole couplings", "method": {"name": "r²SCAN", "program": "dft", "known_error": "In our tests on 74 crystals, none a known magnet or with a U, 83 quadrupole couplings lay typically 10% from the measured ones, but small ones can be far off, and in four salts with nearly degenerate d orbitals Fe's Mössbauer splittings were mostly 1.6 to 3 times too large."}, "notes": ["The gradients are for atoms at rest. Vzz is the tensor's principal value of largest size. A coupling is the size of eQVzz/h, for the isotope's tabulated quadrupole moment Q (Stone, IAEA, INDC(NDS)-0833, 2021). A site's number counts its element's sites in the structure's order.", "Spin–orbit coupling is left out, which can move the gradients at and beside Pu and Sb. In our tests it moved some heavy elements' by next to nothing, and Bi's in Bi₂Se₃ by over half.", "The gradients are those of the magnetic state, whose order, uneven filling of the orbitals or slight distortion can give a site a gradient or an asymmetry that the structure's symmetry forbids. Where it makes a site's atoms differ, the largest is given. An NQR line leaves out the hyperfine field of that order, which would split it.", "The remaining notes are on the crystal's structure and ground state.", "A partly filled 5f shell has several states in r²SCAN, and a calculation can end in one that is up to 0.1 eV per atom above the lowest, with another gap and another ranking of the magnetic orders.", "r²SCAN puts the filled 5f levels of plutonium too high and the empty ones too low, so the real gap may be much wider than r²SCAN's.", "With spin–orbit coupling a gap in r²SCAN is usually too narrow, so it needn't be nearer the real one than the gap without.", "r²SCAN can choose the wrong magnetic order, or give one to a crystal that really has none."], "caution": "The crystal's structure or ground state is in some doubt; see the notes after the results.", "values": {"sites": {"Na1": {"Vzz_1e21_V_per_m2": -0.079, "asymmetry": 0.0, "isotope": "23Na", "quadrupole_coupling_size_MHz": 0.198, "highest_NQR_line_MHz": 0.099}, "Na2": {"Vzz_1e21_V_per_m2": -0.1, "asymmetry": 0.44, "isotope": "23Na", "quadrupole_coupling_size_MHz": 0.251, "highest_NQR_line_MHz": 0.129}, "Pu": {"Vzz_1e21_V_per_m2": null}, "Sb": {"Vzz_1e21_V_per_m2": -3.51, "asymmetry": 0.0, "Vzz_axis": "along c", "isotope": "121Sb", "quadrupole_coupling_size_MHz": 46.1, "highest_NQR_line_MHz": 13.8}, "S1": {"Vzz_1e21_V_per_m2": 0.43, "asymmetry": 0.0, "isotope": "33S", "quadrupole_coupling_size_MHz": 0.73, "highest_NQR_line_MHz": 0.365}, "S2": {"Vzz_1e21_V_per_m2": 6.81, "asymmetry": 0.01, "isotope": "33S", "quadrupole_coupling_size_MHz": 11.4, "highest_NQR_line_MHz": 5.72}}}, "structure": {"cell": {"a": 8.137, "c": 19.764}, "sites": [["Na", "3a", 0, 0, 0], ["Na", "9e", 0.5, 0, 0], ["Pu", "9d", 0.5, 0, 0.5], ["Sb", "3b", 0, 0, 0.5], ["S", "6c", 0, 0, 0.244], ["S", "18h", 0.1652, 0.8348, 0.5767]], "relaxed_in": "r²SCAN", "starting_structure": "a calculated one from the Alexandria database"}, "ground_state": {"method": "r²SCAN", "program": "dft", "energy_above_hull_meV_per_atom": 7, "magnetic_order": "ferromagnetic", "kind_of_order_is_decided_in_this_method": false}, "notes_on_the_results": {"notes": ["In 10²¹ V/m², Vzz comes out as +10.8 (asymmetry 0.39) at Pu. That isn't given as a value, since the f shell may be partly filled, and this calculation can't be relied on for which of its orbitals are filled.", "By Löwdin's projections, Sb's p orbital along the axis of Vzz holds 0.76 electrons, and the two across it 0.70 each on average. These counts move charge from anions to cations, so they compare only between sites with like neighbours, and to about 0.03 electron. In our tests an imbalance of under 0.2 electron followed the gradient poorly.", "The remaining notes are on the crystal's structure and ground state.", "The ground state's moments on plutonium are the spins alone, without the orbital moments that spin–orbit coupling brings. The real moments on plutonium, and their order, may be quite different, or they may vanish.", "The magnetic order is undecided, since the lowest states are too close to rank with confidence."]}, "run_times": {"this_property": ["r²SCAN single point with electric field gradients (16 atoms, 128 k-points, spin-polarised): 42 s on 16 vCPUs (Intel Xeon).", "r²SCAN single point (16 atoms, 128 k-points, spin-polarised): 53 s on 16 vCPUs (Intel Xeon).", "Together these used 25 vCPU-minutes."]}}